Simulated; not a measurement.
{"material": "P4/mcc NbTe₄(111) on Fd-3m YIr₂(111)", "family": "joints between two conductors", "design": {"substrate": "YIr2", "film": "NbTe4", "fit": 1}, "method": "One abrupt interface between two stoichiometric slabs in vacuum, at 0 K, with the film strained to the substrate. Indices are on the axes of each space group's standard setting. Each crystal was relaxed beforehand in r²SCAN+rVV10 in VASP. The learned potential PET-MAD ranked its faces and endings, and with D3 chose the arrangement, and but for magnetic metals and some other magnets set the film's thinning and inner displacements and each slab's far face, which DFT holds as they are. r²SCAN+rVV10 in our DFT code (PAW, 480 eV, dipole correction) relaxed up to 6 Å on each side of the interface, and the same atoms of each slab alone, for up to three pairs of endings. The values are those of the pair with the highest work of separation less the cost of its two cuts, which is the potential's less what the bare slabs gain in DFT.", "check_against_measurements": {"summary": "The works were compared with published values for 30 pairs. The 6 pairs of solid elements, whose values rest on estimated surface energies, were 0.27 J/m² off (root mean square), but the 24 of a metal on a carbide, nitride or boride, mostly measured as liquid drops and then raised by 28% (the median by which the solid metals' calculated surface energies exceed their liquids' measured surface tensions), were 1.3 J/m² too high on average, and their differences hardly beat predicting none (1.15 against 1.26 J/m²). The work functions of 41 faces, nearly all of elements, were 0.31 eV off, and 0.11 eV too low on average. Works between other compounds, and the distance, are unchecked. About a fifth of the library was added after this comparison: most of its magnets, ordered alloys and semimetals, every crystal of over 24 atoms, and those with Pr, Nd or a noble gas.", "properties": {"work of separation": {"bar": "missed, with an error in a change of 1.18 J/m², against a bar of 0.45 and 1.44 for predicting no change", "least_change_taken_as_resolved": "1.45 J/m²"}, "contact potential": {"bar": "missed, with an error in a change of 0.41 eV, against a bar of 0.30 and 0.82 for predicting no change", "least_change_taken_as_resolved": "0.45 eV"}}}, "warnings": ["Nothing tests how far the two crystals would react in time, or whether this interface could be grown. Other faces, endings or oxygen contents can give very different values."], "caution": "Some of these results are doubtful; see the notes after them.", "substrate": {"formula": "YIr2", "space_group": "Fd-3m", "lattice_lengths_A": [7.514, 7.514, 7.514], "face": "(111)", "cells_in_the_ending": 1, "outer_planes_before_relaxing": "Y, Ir at 0.5 Å, Y at 1.1 Å, Ir₃ at 2.7 Å", "on_the_relaxed_bare_face": "each element's outermost atom lies at a depth of 0.0 Å for Y and 0.5 Å for Ir", "bare_work_function_eV": 3.85}, "film": {"formula": "NbTe4", "space_group": "P4/mcc", "lattice_lengths_A": [6.55, 6.55, 6.895], "face": "(111)", "cells_in_the_ending": 1, "outer_planes_before_relaxing": "Te, NbTe at 0.7 Å, Te at 1.1 Å, Te₂ at 1.8 Å (the cut goes through a plane of Te₂, and leaves it partly filled, with Te)", "on_the_relaxed_bare_face": "each element's outermost atom lies at a depth of 0.0 Å for Te and 1.4 Å for Nb", "note": "The lattice lengths are the unstrained crystal's, and the bare levels the strained film's.", "bare_work_function_eV": 4.43}, "fit": "1 cell of NbTe₄(111) on 3 of YIr₂(111), with [10-1] along [1-21], in 73.3 Å² and 84 atoms; the film is strained by −0.7% and −4.0% in the plane and +2.1% along its normal", "values": {"work_of_separation_J_per_m2": 2.46, "shortest_distance_across_A": 2.52, "contact_potential_eV": 0.58}, "standard_errors": {"work_of_separation_J_per_m2": 0.08, "contact_potential_eV": 0.17}, "definitions": {"work_of_separation_J_per_m2": "The energy to part the interface into two relaxed slabs, with the film still strained.", "shortest_distance_across_A": "The shortest distance between an atom of the substrate and one of the film.", "contact_potential_eV": "The film's work function less the substrate's, on the bare faces that join.", "standard_errors": "Rough allowances for tied endings, a field in a slab, charge in r²SCAN's bands or a semimetal's gap on the k-mesh. They aren't statistical, and leave out the method's own error."}, "search": ["the learned potential PET-MAD, with D3's dispersion, relaxed 48 placings of 3 pairs of endings, and has a work of separation of 2.51 J/m² for this one", "YIr₂ ends, before relaxing and in one cell of its face, in Y, Ir at 0.5 Å, Y at 1.1 Å, Ir₃ at 2.7 Å", "NbTe₄ ends, before relaxing and in one cell of its face, in Te, NbTe at 0.7 Å, Te at 1.1 Å, Te₂ at 1.8 Å (the cut goes through a plane of Te₂, and leaves it partly filled, with Te)"], "other_endings": ["in the same DFT with YIr₂ ending in Ir, Y at 0.5 Å, Ir₃ at 2.2 Å, which ranks 0.02 J/m² behind: contact potential +0.91 eV and work of separation 2.30 J/m², with a bare work function of 3.52 eV for YIr₂ and Nb–Ir nearest across (its joined cell's furthest atom, of Te, moved 1.96 Å; less sure, for a rearranged joined cell)", "in the same DFT with YIr₂ ending in Y, Ir₃ at 1.6 Å, which ranks 0.40 J/m² behind: contact potential +2.15 eV and work of separation 1.92 J/m², with a bare work function of 2.28 eV for YIr₂ and Te–Ir nearest across (its joined cell's furthest atom, of Te, moved 3.13 Å; less sure, for a rearranged joined cell and a slab that may have changed form)", "another pair of endings ties with the first, in this ranking or in the potential's alone, so its values could have come first"], "bonding": "shortest distance across 2.52 Å (Te–Ir, the film's atom first); contacts within 1.17 times their covalent radii and 0.7 Å of both atoms' shortest: Te–Ir 5.5 per nm² at 2.52–2.85 Å, Nb–Ir 1.4 per nm² at 2.61 Å, Te–Y 15.0 per nm² at 2.95–3.38 Å, Nb–Y 1.4 per nm² at 3.30 Å", "structure": {"cell_A": [[0.0, 9.202, 0.0], [-7.969, -4.601, 0.0], [0.0, 0.0, 38.4]], "symbols": "Ir Ir Ir Y Ir Y Ir Ir Ir Y Ir Y Ir Ir Ir Y Ir Y Ir Ir Ir Y Ir Y Ir Ir Ir Y Ir Y Ir Ir Ir Y Ir Y Ir Ir Ir Y Ir Y Ir Ir Ir Y Ir Y Ir Ir Ir Y Ir Y Te Te Nb Te Te Te Te Nb Te Te Te Te Nb Te Te Te Te Nb Te Te Te Te Nb Te Te Te Te Nb Te Te", "substrate_atoms": 54, "positions_from_the_learned_potential_A": [[-1.3, 0.75, 6.96], [-3.99, 0.76, 6.96], [-2.65, 3.08, 6.95], [-5.31, 3.06, 8.22], [-2.65, 1.54, 9.07], [-5.31, -0.0, 9.54], [-4.0, 2.31, 11.18], [-6.62, 2.31, 11.17], [-2.65, -0.02, 11.17], [-5.31, 0.0, 12.82], [-5.3, 3.06, 13.38], [-2.66, 1.52, 13.81], [-6.63, 3.82, 15.54], [-3.97, 3.82, 15.51], [-5.33, 1.53, 15.58], [-2.73, 1.53, 16.98], [-5.33, 0.01, 17.77], [-5.49, 3.06, 18.35], [-3.96, 5.35, 6.96], [-6.65, 5.36, 6.96], [-5.31, -1.52, 6.95], [-7.96, -1.54, 8.22], [-5.31, 6.14, 9.07], [-7.97, 4.6, 9.54], [-6.65, -2.3, 11.18], [-1.31, 2.31, 11.17], [-5.31, 4.58, 11.17], [0.0, 0.0, 12.82], [-7.96, -1.5, 13.39], [-5.31, -3.07, 13.83], [-1.34, 3.8, 15.58], [-6.62, -0.78, 15.55], [-7.96, -3.06, 15.52], [-5.27, 6.13, 17.05], [-7.95, -4.57, 17.65], [-0.0, 2.98, 18.31], [-6.62, 0.75, 6.96], [-1.33, 5.36, 6.96], [-7.97, 3.08, 6.95], [-2.65, 7.67, 8.22], [-7.96, 1.54, 9.07], [-2.65, 4.6, 9.54], [-1.34, 6.91, 11.18], [-3.96, 6.91, 11.17], [-7.97, -0.02, 11.17], [-2.66, 4.6, 12.82], [-2.67, 7.65, 13.39], [-7.97, 1.53, 13.79], [-3.98, -0.77, 15.61], [-1.32, 8.44, 15.52], [-2.67, 6.13, 15.59], [-0.04, 6.06, 16.9], [-2.81, 4.64, 17.82], [-2.53, 7.69, 18.25], [-5.77, 1.54, 31.45], [-5.92, -3.42, 30.76], [-5.18, -0.8, 29.95], [-7.82, -0.04, 30.6], [-3.05, 6.76, 30.32], [-0.52, 8.13, 29.49], [-3.55, 1.18, 28.91], [-6.46, 1.68, 28.61], [-5.41, 4.35, 28.37], [-5.94, -0.98, 27.4], [-0.42, 2.15, 27.5], [-0.88, 5.98, 27.04], [-7.79, 4.01, 26.74], [-2.63, -0.01, 26.39], [-5.78, 2.23, 25.88], [-3.31, 3.75, 25.36], [-6.37, -3.53, 24.89], [-1.18, 1.81, 24.72], [-0.29, 4.47, 24.33], [-0.28, 8.49, 23.88], [-2.01, 6.32, 21.86], [-3.3, 0.98, 22.95], [-2.55, 3.59, 22.65], [-5.39, 3.92, 21.67], [-0.01, 2.64, 22.14], [-5.16, -1.64, 19.88], [-7.2, 1.01, 19.7], [-3.7, 5.29, 20.17], [-0.45, 0.08, 20.14], [-2.67, 2.71, 19.78]], "relaxed_positions_A": [[-1.3, 0.75, 6.96], [-3.99, 0.76, 6.96], [-2.65, 3.08, 6.95], [-5.31, 3.06, 8.22], [-2.65, 1.54, 9.07], [-5.31, -0.0, 9.54], [-4.0, 2.31, 11.18], [-6.62, 2.31, 11.17], [-2.65, -0.02, 11.17], [-5.31, 0.0, 12.82], [-5.29, 3.05, 13.39], [-2.66, 1.52, 13.81], [-6.63, 3.82, 15.51], [-3.97, 3.83, 15.51], [-5.32, 1.53, 15.59], [-2.73, 1.53, 17.0], [-5.36, -0.03, 17.78], [-5.48, 3.05, 18.36], [-3.96, 5.35, 6.96], [-6.65, 5.36, 6.96], [-5.31, -1.52, 6.95], [-7.96, -1.54, 8.22], [-5.31, 6.14, 9.07], [-7.97, 4.6, 9.54], [-6.65, -2.3, 11.18], [-1.31, 2.31, 11.17], [-5.31, 4.58, 11.17], [0.0, 0.0, 12.82], [-7.98, -1.5, 13.4], [-5.31, -3.06, 13.81], [-1.34, 3.79, 15.61], [-6.6, -0.79, 15.51], [-7.96, -3.08, 15.52], [-5.28, 6.13, 17.04], [-7.93, -4.59, 17.65], [0.01, 2.97, 18.27], [-6.62, 0.75, 6.96], [-1.33, 5.36, 6.96], [-7.97, 3.08, 6.95], [-2.65, 7.67, 8.22], [-7.96, 1.54, 9.07], [-2.65, 4.6, 9.54], [-1.34, 6.91, 11.18], [-3.96, 6.91, 11.17], [-7.97, -0.02, 11.17], [-2.66, 4.6, 12.82], [-2.66, 7.64, 13.4], [-7.97, 1.54, 13.77], [-3.96, -0.78, 15.63], [-1.31, 8.45, 15.52], [-2.66, 6.12, 15.58], [-0.01, 6.07, 16.88], [-2.85, 4.7, 17.84], [-2.53, 7.66, 18.24], [-5.8, 1.62, 31.54], [-5.95, -3.34, 30.85], [-5.21, -0.72, 30.04], [-7.85, 0.04, 30.68], [-3.08, 6.84, 30.41], [-0.55, 8.21, 29.58], [-3.58, 1.25, 29.0], [-6.49, 1.76, 28.7], [-5.44, 4.43, 28.46], [-5.97, -0.9, 27.49], [-0.45, 2.23, 27.59], [-0.91, 6.06, 27.13], [-7.82, 4.09, 26.83], [-2.66, 0.07, 26.48], [-5.81, 2.31, 25.96], [-3.3, 3.8, 25.4], [-6.36, -3.46, 24.99], [-1.14, 1.85, 24.86], [-0.31, 4.54, 24.46], [-0.27, 8.56, 23.95], [-2.01, 6.31, 21.92], [-3.35, 0.99, 23.09], [-2.56, 3.57, 22.69], [-5.42, 3.86, 21.64], [-0.02, 2.68, 22.25], [-5.12, -1.62, 19.92], [-7.22, 0.98, 19.69], [-3.71, 5.3, 20.23], [-0.47, 0.03, 20.11], [-2.63, 2.71, 19.78]], "largest_force_eV_per_A": 0.031}, "notes_on_the_results": {"warnings": ["The joined cell has rearranged, moving an atom of Te in NbTe₄ by 2.6 Å, and another search could end elsewhere.", "The crystals have begun to react or mix, and the values include that. These atoms have lost at least half of their shortest bonds to their own crystal, and are bonded to the other: 1 Te of NbTe₄ (from Nb to Ir).", "In the joined cell, through much of the slab of NbTe₄, some distances between neighbours have changed by about 0.4 Å beyond any strain, so it may no longer have the structure that is named."]}, "run_times": ["structure search with the learned potential PET-MAD and D3 (84 atoms): 171 s on 16 vCPUs (Intel Xeon).", "r²SCAN+rVV10 relaxation of a slab in our DFT code, 5 runs (30 to 84 atoms): 61 to 961 s each on 16 vCPUs (Intel Xeon).", "r²SCAN+rVV10 single point of a slab in our DFT code, 5 runs (30 to 84 atoms): 42 to 444 s each on 16 vCPUs (Intel Xeon).", "r²SCAN+rVV10 relaxation of a slab in our DFT code, 2 runs (54 atoms): 174 to 289 s each on 16 vCPUs (Intel Xeon).", "r²SCAN+rVV10 single point of a slab in our DFT code, 2 runs (54 atoms): 208 to 261 s each on 16 vCPUs (Intel Xeon)."]}